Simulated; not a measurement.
{"step": "CH3C(C)CH3* → CH3C(C)CH2* + H*", "face": "Mo(110)", "about": "Part of a network of reactions for the thermal atomic layer deposition of Mo on itself. The slab was cut from the crystal at rev-vdW-DF2's lattice (a = 3.149 Å), and is 6.7 Å thick, with its lowest 50% of atoms held. In rev-vdW-DF2's tests of this slab with Cl, CO and an adatom, a finer k-mesh than the energies' moved an energy of adsorption by up to 0.03 eV (1.5%), a wider cell (where the site was the same) by 0.02 eV (0.8%), and more held layers by 0.02 eV (0.9%), where the percentages are of those energies' mean size. ", "method": "Plane-wave PAW DFT in our DFT code. rev-vdW-DF2 made the structures and vibrations, from starts that learned potentials proposed, and r²SCAN+rVV10, optB88-vdW and RPBE are single points on those structures. optB88-vdW is close kin to rev-vdW-DF2, so their agreement shows little, and RPBE has no dispersion, so it binds large fragments too weakly. A star marks what is adsorbed. Each fragment is alone in its cell on a clean face, where a film that grows is crowded and rough. Energies are electronic, with no zero-point energy unless they say so. The slab is Mo64, with its lowest 32 atoms held, in a cell of 1.12 nm² by 25 Å, with a dipole correction. Its k-mesh is 2×2 shifted for structures and 3×3 for energies, which are extrapolated from a Gaussian smearing of 0.2 eV. Each energy had a search for lower electronic states. rev-vdW-DF2's also tested for a magnet, and the other methods have spin only where it found one. Wavenumbers are with the slab held still, so by the reduced mass the stretch of a bond to one of its atoms is too low, by up to about half where that atom is much the lighter. Reactants and products are each at their lowest found, and apart, from runs that aren't among those timed here. Atoms count as bonded within 1.22 times the sum of their covalent radii plus 0.1 Å, and hollows of different stacking aren't told apart.", "search": "The learned potential PET-MAD began 18 scans and 40 guesses with the bonds half made, and refined the lowest, which it also tried at 24 other places. Another learned potential climbed from 32 copies of the lowest tops. DFT tried 4 of the lowest paths, and a lower one may exist. Moves between sites and conformers are taken to be faster than the step. One calculator jumped between all these structures, which is the likely cause of any warning on its trajectory's energy.", "known_errors": ["Against 15 barriers of small molecules on Ru, Rh, Ir and NiAl, derived from measurements (three are those of functionals that match molecular beams, one of them RPBE), the mean absolute error was 0.41 eV (46% of the mean size) in rev-vdW-DF2, 0.50 (55%) in r²SCAN+rVV10, 0.35 (39%) in optB88-vdW and 0.16 (18%) in RPBE. On average rev-vdW-DF2 put the 7 from the gas 0.56 eV (77%) too low, the 5 splittings on the surface 0.29 eV (31%) too low and the 3 recombinations 0.28 eV (22%) too high. In rev-vdW-DF2, 29 differences between them of over 0.2 eV (0.87 on average) were 58% off, and 86% had the right sign. So rev-vdW-DF2 missed our pass mark (0.2 eV and 25%, with differences under 50% off and 85% right in sign). RPBE met it. Trends between faces are barely tested. No measured case had a halogen, a precursor or a large ligand, or was on Mo or a silicide.", "A random 162 steps were searched again on PET-MAD alone, about three times as hard and from another seed. In rev-vdW-DF2 its top was over 0.1 eV lower (about 14% of a typical barrier) in 24, and that much higher in 11. Only 10 of the lower ones were converged saddles that lead to the products, and those were at most 0.5 eV lower.", "As a test of the program alone, VASP made r²SCAN+rVV10 single points on the same structures for 1099 steps of smaller fragments without spin. Its barriers differed from our DFT code's by a mean 0.004 eV (0.6% of their mean size), and by at most 0.03."], "outcome": "The top is a saddle that was converged on DFT's forces, with a negative curvature along its mode. DFT relaxations from its two sides gave the structures before and after it. Those could stop at 0.05 eV/Å, so either may be a shelf and no true minimum.", "top_above_the_reactants_eV": {"rev-vdW-DF2": 0.41, "r²SCAN+rVV10": 0.37, "optB88-vdW": 0.5, "RPBE": 0.57, "range": "0.20 eV, 43% of their mean size (0.13 eV without RPBE)"}, "reaction_energy_eV": {"rev-vdW-DF2": -0.69, "r²SCAN+rVV10": -0.78, "optB88-vdW": -0.59, "RPBE": -0.48, "range": "0.30 eV, 47% of their mean size (0.19 eV without RPBE)", "signs": "agree"}, "rates": {"about": "By transition-state theory, at kT/h over the highest in free energy of the top and the two sides, with no tunnelling, diffusion or count of equivalent paths. Where two fragments meet, a constant is per site, and is to be multiplied by both coverages. The adsorbate's atoms vibrate harmonically on a rigid slab, with imaginary modes and those under 50 cm⁻¹ raised to that, which understates the entropy of what is loosely bound.", "°C": [200, 300, 400], "forward": {"rev-vdW-DF2_zero_point_change_to_the_top_eV": -0.13, "rev-vdW-DF2_prefactor_over_the_top_at_300_°C_per_s": "2.3e+12", "log10_rate_constant_per_s": {"rev-vdW-DF2": [9.3, 9.9, 10.3], "r²SCAN+rVV10": [9.7, 10.2, 10.5], "optB88-vdW": [8.3, 9.0, 9.6], "RPBE": [7.6, 8.5, 9.1], "range": [2.1, 1.7, 1.4], "range_without_RPBE": [1.4, 1.2, 0.9]}}, "backward": {"rev-vdW-DF2_zero_point_change_to_the_top_eV": 0.0, "rev-vdW-DF2_prefactor_over_the_top_at_300_°C_per_s": "2.4e+13", "log10_rate_constant_per_s": {"rev-vdW-DF2": [1.5, 3.6, 5.1], "r²SCAN+rVV10": [1.0, 3.2, 4.7], "optB88-vdW": [1.6, 3.7, 5.2], "RPBE": [2.1, 4.1, 5.6], "range": [1.1, 0.9, 0.9], "range_without_RPBE": [0.6, 0.5, 0.5]}}}, "in_rev-vdW-DF2": {"apart": {"CH3C(C)CH3*": "C to 3 Mo; C to 1 Mo", "CH3C(C)CH2*": "C to 3 Mo; C to 1 Mo; C to 2 Mo; H to 1 Mo", "H*": "H to 3 Mo"}, "along_the_path": {"before": {"eV_against_the_top_on_the_structures_mesh": -0.36, "parting_C7–H10_Å": 1.1, "bonded": "C to 3 Mo; C to 1 Mo"}, "top": {"eV_against_the_top_on_the_structures_mesh": 0.0, "parting_C7–H10_Å": 1.45, "bonded": "C to 4 Mo; C to 1 Mo (×2); H to 1 Mo"}, "after": {"eV_against_the_top_on_the_structures_mesh": -0.42, "parting_C7–H10_Å": 2.34, "bonded": "C to 4 Mo; C to 1 Mo (×2); H to 3 Mo"}}, "at_the_top": {"bonds_to_the_slab_Å": {"C1–Mo(s)": [2.03, 2.17, 2.38, 2.68], "C2–Mo(s)": [2.31], "C7–Mo(s)": [2.46], "H10–Mo(s)": [1.9]}, "own_bonds_Å": {"C1–C2": 1.42, "C2–C3": 1.51, "C2–C7": 1.46}, "bader_charge_e": -1.12, "bader_charges_e": {"C1": -0.87, "C2": -0.09, "C3": 0.02, "C7": -0.12}, "work_function_eV": {"clean": 4.84, "with_it": 4.23}, "d_band_centre_of_the_bonded_atoms_when_clean_eV": -0.21, "largest_move_of_a_slab_atom_Å": 0.26, "wavenumbers_cm-1": "874i 80 97 158 191 225 326 379 458 486 539 597 839 937 979 987 1054 1099 1239 1321 1355 1385 1409 1430 1458 2862 2935 2978 3001 3058", "structure_Å": "C1 0.00 0.00 1.30; C2 -0.18 -1.01 2.28; C3 0.97 -1.58 3.10; H4 0.83 -2.65 3.30; H5 1.03 -1.04 4.06; H6 1.95 -1.43 2.60; C7 -1.53 -1.47 2.55; H8 -1.62 -2.31 3.25; H9 -2.29 -0.70 2.71; H10 -2.21 -2.15 1.46; Mo(s) 1.89 -1.43 0.04; Mo(s) 1.05 1.19 0.04; Mo(s) -0.92 -1.60 0.18; Mo(s) -1.69 1.10 0.05"}}, "run_times": ["a search for a fragment's poses with the learned potential PET-MAD (74 atoms): 371 s on 16 vCPUs (AMD EPYC).", "a search for a step's saddles with the learned potential PET-MAD (74 atoms): 667 s on 16 vCPUs (AMD EPYC).", "rev-vdW-DF2 search for a saddle and its ends in our DFT code, with the learned potential PET-MAD choosing the steps, 2 runs (74 atoms): 671 to 1,114 s each on 16 vCPUs (AMD EPYC).", "rev-vdW-DF2 relaxation of a slab in our DFT code (64 atoms): 29 s on 16 vCPUs (AMD EPYC).", "rev-vdW-DF2 single point on a slab in our DFT code, with a search for lower electronic states, 3 runs (64 to 74 atoms): 20 to 350 s each on 16 vCPUs (AMD EPYC).", "r²SCAN+rVV10 single point on a slab in our DFT code, with a search for lower electronic states, 2 runs (64 to 74 atoms): 166 to 231 s each on 16 vCPUs (AMD EPYC).", "optB88-vdW single point on a slab in our DFT code, with a search for lower electronic states, 2 runs (64 to 74 atoms): 41 to 75 s each on 16 vCPUs (AMD EPYC).", "RPBE single point on a slab in our DFT code, with a search for lower electronic states, 2 runs (64 to 74 atoms): 45 s each on 16 vCPUs (AMD EPYC).", "searches for saddles and their ends with a learned potential, and not DFT (74 atoms): 17 s on one shared H100.", "rev-vdW-DF2 force constants of an adsorbate by finite differences in our DFT code, 2 runs (74 atoms): 519 to 549 s each on 16 vCPUs (AMD EPYC)."]}